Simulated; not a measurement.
{"film": "Rh", "face": "Rh(100)", "precursor": "Rh(acac)(CO)2", "co_reactants": ["SiH4"], "abbreviations": {"Hacac": "acetylacetone (enol), C5H8O2", "acac": "acetylacetonate, C5H7O2"}, "about": "A calculated cycle of thermal atomic layer deposition (ALD), in growth on one face of the film itself, so it says nothing of nucleation on another material. Its values are calculated, and use a measurement only where they say so. The precursor and the process may never have been tried, and volatility wasn't calculated. * marks an adsorbed species, (g) a gas and (s) a solid. Formulas show which atoms are joined, and no multiple bonds.", "caveat": "In rev-vdW-DF2's tests of this slab with Cl, CO and an adatom, a finer k-mesh than the energies' moved an energy of adsorption by up to 0.01 eV (0.6%), a wider cell (where the site was the same) by 0.007 eV (0.4%), and more held layers by 0.02 eV (1.1%), where the percentages are of those energies' mean size.", "series": ["Thermal ALD on Rh(100) with SiH4, in which the metal's precursor changes", "Thermal ALD on Rh(100) from Rh(acac)(CO)2, in which the co-reactant changes", "Thermal ALD from Rh(acac)(CO)2 and SiH4, in which the film or its face changes"], "conditions": "Rh(acac)(CO)2 at 10 Pa for 2 s, then SiH4 at 100 Pa for 10 s, each followed by 5 s in vacuum.", "method": {"slab": "The slab was cut from the crystal at rev-vdW-DF2's lattice (a = 3.811 Å), and is 7.6 Å thick, with its lowest 60% of atoms held. In rev-vdW-DF2 its surface energy is 14% above that of the lowest face that was tried, (111).", "dft": "Plane-wave PAW DFT in our DFT code. Each adsorbed fragment and each step was calculated alone on a slab about 11 to 14 Å wide. Learned potentials proposed poses and paths, and rev-vdW-DF2 gave the structures and the adsorbates' harmonic vibrations. r²SCAN+rVV10, optB88-vdW and RPBE are single points on those. optB88-vdW is close kin to rev-vdW-DF2, so their agreement shows little. RPBE has no dispersion, and can leave a molecule unbound on those structures, which acts as a false barrier to its landing, so its kinetics means little for bulky precursors.", "network": "The steps were listed by rule: the loss of each ligand, the scissions of small fragments, chosen transfers of H and of ligands, and the ways to volatile products. A step outside that list may be faster. A metal complex or silane that any of our cycles doses is taken only in the pose in which it lands, even where a step makes it on the face. Some have a form that is lower by 0.2 to about 2 eV, so such a step can be far too slow. A larger ligand breaks down only by the one or two routes that a rough search with the learned potential PET-MAD found easiest, and takes H in one order. That choice matters: for one Ru precursor, adding other cycles' carbon fragments cut the growth 7 to 600 times, and the precursor's own deposition thousands of times.", "rates": "Harmonic transition-state theory, on the adsorbates' own modes less a saddle's lowest, with those under 50 cm⁻¹ raised to that, and ideal gases with their full entropy. There's no tunnelling, and equivalent paths count once. Diffusion and a molecule's landing in its adsorbed state are assumed to have no barrier. An atom joins or leaves a solid, with no barrier, as a bare adatom. On a flat face a lone one usually lies well above the solid, so the last ligand may leave more easily at a real step or island. A metal atom can also do so with one of the face's O, as at a kink, and in a further run with one halogen. Either can give etching, which may or may not be real. Where DFT's layers of a compound film's own elements, or of Al or Zn, gather into islands, atoms also pass straight between those and the solids, which can speed etching as well as growth, though a step's values are a lone adatom's. Other atoms first have to leave theirs.", "simulation": "Our own mean-field rate equations, with 15 sites a nm² and nothing fitted to measurements, ran from the clean face for up to 100 cycles. Residues can go on building up for thousands, so even a growth that isn't marked as still changing may later fall, or stop. By-products never return, one with a metal, Si or B but no C or H leaves no faster than its vapour pressure in that functional allows (where it isn't also a reactant, and the calculated solids and 100 Pa of O2 can make it up; RPBE's is often many powers of ten above the others', and can give false etching), and the face keeps its structure. In a cycle, residues stay on top and block the face, and a solid that their chemical potentials favour is only noted. The precursor was also run by itself, on the steps that all its cycles on this face share, and once more with its metal's carbides, nitrides, oxides and phosphides free to grow and one atomic layer of the film within reach. Any carbon of its own can also become graphite, with no barrier, in a third such run, and in no other. In those three its own O, and its N except on a nitride, are crowded as its other fragments are. No other solid has a surface of its own, so the model can miss the growth of an oxide that ends a real window. The cycles ended sooner only where they repeated exactly, or were very slow to integrate. Any others are marked as still changing if their deposit varied by over 5% plus 0.005 atoms a nm² in the last 30, unless they swing. A swing's mean can depend on the time steps. Si or B that nothing takes up stays adsorbed, so its dose limits itself by assumption. Bare foreign adatoms that are under 1e-20 a site name no solid, unless the face also holds islands of them, or bare carbon chains.", "crowding": "A fragment's binding weakens as in DFT's layers of it, or of one with the same two or more atoms other than H, and steeply beyond the densest, which a small cell can make too sharp for a large ligand. Any other, and NH3, is raised by the layer's spreading pressure times its van der Waals footprint, and if it's volatile by at most its binding. Any attraction in DFT's layers is left out, unless single atoms gather into islands. A gas with a calculated vapour pressure counts as volatile above 1e-4 Pa, a sharp switch that can itself start or stop the growth. Only this cycle's own layers lend their curves, so another cycle on this face may crowd the same fragment differently. A molecule that may lie on top of the layer takes almost no room, so one that evaporates slowly can pile up past a layer. A metal complex's saddle is raised as its reactants are, and any other by the mean of its two sides. There are no hydrogen bonds between unlike species, so NH3 and H2O are hindered too much. In 5678 of our rev-vdW-DF2 calculations of a fragment or a saddle in a layer of another, made after this rule was chosen, the mean rise was 0.52 eV, and 0.80 eV by this rule, whose mean error was 0.50 eV (77% of the rises' mean size). 40% of those layers were of O, CO, Cl or F, and 75% on pure metals. A full layer can jam, since a step's products need their whole size in it, which can give a false lack of growth. Growth can be very sensitive to those sizes: making one residue 7% smaller cut one cycle's a hundredfold, and giving fragments that differ only in H their own sizes, in place of one, moved some onsets by over 200 K, in several functionals alike. The model also assumes that H crowds only H, that bare metal atoms crowd only each other, that a co-reactant's own O, N, halogen, Si, B, Al or Zn species crowd only each other (but for O beside a halide or oxide precursor), and that all the rest crowd each other. In DFT's layers those groups do crowd each other. The assumption stands in for a real layer's defects and for reactions on top of it, so the groups' amounts can add up to more than a real face holds. One further run has a single group. Where a layer was calculated in two cells, and its lone fragment binds more strongly in the wider one than in the narrower, that gain is left out, as is any smaller repulsion."}, "checks_against_measurements": ["This model missed our pass mark against published processes (70% of each outcome right, and temperatures within 50 K, better than guessing their median and 75% in order). So did an earlier version, whose cases guided its changes. It ran at its own doses, on flat faces, and is fitted to no case, but wasn't built blind to any. Growth counted, self-limited or not, at any temperature that the paper tried, unless one foreign solid stayed favoured. The figures are rev-vdW-DF2's. Its new cases are too few for a pass. Of 6 processes that grew the metal, it grew it in 3, but all of those are just old cases with one more dose. In 6 that grew an oxide or a nitride, it grew no metal, but nothing else either. For 7 precursors, its temperatures of decomposition were a mean 219 K from the published ones (42% of the absolute temperature; +162 K with its sign), or 120 K (23%; +40 K) if their carbon can become graphite, against 85 K for guessing their median. Many of the published ones are only upper bounds, and one is disputed. On the old cases, which are no test of the changes, it grew the metal in 19 of the 24 that did (RPBE in 4, and rev-vdW-DF2 in 2 if every adsorbate crowds every other), and wrongly in 3 of the 11 that didn't. It was off by 78 K (16%; +58 K) in 18 lowest reported temperatures of growth, against 47 K for guessing, and by 267 K (50%; +255 K) in 8 of decomposition, or 126 K (24%; +37 K) with graphite, against 86 K. Temperatures outside 50 to 650 °C count as those ends, and without graphite 9 of the 15 precursors didn't decompose below 650 °C. Most of the processes that grew the metal burn the ligands of Ru, Rh or Ir, and none confirms the model's growth from a chloride, or of a silicide or an aluminide.", "The model also missed our pass mark on published processes for Co, Cu, Ni, Pt, W and four nitrides, with no silicide or aluminide among them. They were listed beforehand, but the model was then changed after runs on closely related cycles, and a few weren't calculated. In rev-vdW-DF2 it grew the metal in 13 of 15 that did (7 if every adsorbate crowds every other, and 4 in RPBE), though two of those were only a Cu precursor's own decomposition. The count stayed at 13 until more of nitrogen's steps were added, which made it 14, but that came after these results had been seen, so the gain is no test. It grew the metal in just 2 of 12 more that had been set aside as poorer tests. It grew a conducting nitride in 2 of 10 that did, and only from 450 °C. Of 28 that gave an oxide, another nitride or nothing, it wrongly grew the conductor in 11 (4 with that crowding), and nothing in 14. With O₂ or O₃ as the only co-reactant, all 12 processes of Co, Cu, Ni and W really gave oxides, but it gave the metal in 7. It was off by a mean 122 K (23% of the absolute temperature; +89 K with its sign) in 11 lowest reported temperatures of growth, most of all on the nitrides, against 79 K for guessing their median. In 11 temperatures of decomposition, many only bounds and none on Cu or Ni, it was off by 264 K (51%; +264 K), or 135 K (26%; +84 K) with graphite, against 66 K. Those figures count as 650 °C the 2 that didn't grow below that, and the 7 that didn't decompose (1 with graphite).", "Against the tabulated enthalpies of 26 whole reactions of 12 precursors (halides, carbonyls and RuO₄), for each molecule of precursor, the mean absolute error was 1.57 eV (47% of the mean size) in rev-vdW-DF2, 1.59 (47%) in r²SCAN+rVV10, 1.94 (57%) in optB88-vdW and 1.76 (52%) in RPBE. Every one was too far uphill in every method, so the methods' spread doesn't show this error. VASP repeated three of them in all but RPBE, and was a further 0.05 to 0.36 eV uphill (2% to 13% of the error). In rev-vdW-DF2, 93 differences between them of over 0.3 eV (5.1 on average) were 15% off, and 95% had the right sign. So rev-vdW-DF2 missed our pass mark (0.5 eV and 15%). For 3 that burn two precursors' ligands, the mean absolute error was 5.53 eV (8.9% of the mean size) in rev-vdW-DF2, 4.46 (7.1%) in r²SCAN+rVV10, 5.67 (9.1%) in optB88-vdW and 4.88 (7.8%) in RPBE. So rev-vdW-DF2 missed our pass mark (the same).", "Against 15 barriers of small molecules on Ru, Rh, Ir and NiAl, derived from measurements (three are those of functionals that match molecular beams, one of them RPBE), the mean absolute error was 0.41 eV (46% of the mean size) in rev-vdW-DF2, 0.50 (55%) in r²SCAN+rVV10, 0.35 (39%) in optB88-vdW and 0.16 (18%) in RPBE. On average rev-vdW-DF2 put the 7 from the gas 0.56 eV (77%) too low, the 5 splittings on the surface 0.29 eV (31%) too low and the 3 recombinations 0.28 eV (22%) too high. In rev-vdW-DF2, 29 differences between them of over 0.2 eV (0.87 on average) were 58% off, and 86% had the right sign. So rev-vdW-DF2 missed our pass mark (0.2 eV and 25%, with differences under 50% off and 85% right in sign). RPBE met it. Trends between faces are barely tested. No measured case had a halogen, a precursor or a large ligand, or was on Mo or a silicide.", "Against 9 binding energies of H, O and small molecules on Ru, Rh and Ir, derived from measurements, the mean absolute error was 0.33 eV (29% of the mean size) in rev-vdW-DF2, 0.49 (43%) in r²SCAN+rVV10, 0.33 (29%) in optB88-vdW and 0.29 (25%) in RPBE. In rev-vdW-DF2, all of them were too strong. RPBE's error is mostly that of NH₃ and two alkanes, which it binds too weakly or not at all. In rev-vdW-DF2, 7 differences between them of over 0.2 eV (0.61 on average) were 25% off, and 100% had the right sign. So rev-vdW-DF2 missed our pass mark (0.2 eV and 25%, with differences under 50% off and 85% right in sign). Trends between faces are barely tested. No measured case had a halogen, a precursor or a large ligand, or was on Mo or a compound."], "this_network": {"fragments": 64, "steps": {"with a saddle": 86, "with no saddle on their lowest proposed path": 2, "with an estimated top": 2, "dropped, since a fragment of theirs falls apart by itself": 3}, "layers": 13}, "how_steps_are_given": "Each functional's list is the reaction energy and the barrier (electronic, in eV), and log10 of the rate constant per second at 200, 300 and 400 °C. All are for the bare face, and count from reactants that lie apart, so crowding changes them. A rate is the constant times each reactant's coverage, and a landing's is for one site at its dose's pressure. The bonds and the prefactor are rev-vdW-DF2's, and the prefactor goes with the electronic barrier at 300 °C. The lists of fastest steps rank only scissions, chosen transfers and desorption, and not additions or most other reverse steps, which may be faster.", "cycle": {"simulation": "rev-vdW-DF2's at 400 °C", "outcome": "no growth of Rh, with solid Si favoured", "route": "A closed route for one unit of film, which doesn't run at any useful rate. It's pieced together from the commonest steps in any of that simulation's cycles, with a preference for taking up a co-reactant and for ordinary by-products. On balance this route takes up no SiH4.", "net": {"reaction": "Rh(acac)(CO)2(g) → Rh(s) + CH2C(OH)CHCO(g) + 1/2 C2H2(g) + 2 CO(g) + H2(g)", "electronic energy, and free energy at 200, 300 and 400 °C with each gas at 1 bar, in eV": {"rev-vdW-DF2": [5.05, 2.16, 1.65, 1.14], "r²SCAN+rVV10": [5.44, 2.56, 2.04, 1.53], "optB88-vdW": [5.03, 2.15, 1.63, 1.12], "RPBE": [4.81, 1.93, 1.41, 0.9]}, "agreement": "The functionals agree on the sign at 300 °C, where they differ by up to 0.63 eV, or 37% of its mean size.", "by_other_methods": {"about": "Enthalpy at 298 K, partly from measurement. The gases and the solid's free atoms are in each method, in Gaussians, with rev-vdW-DF2's vibrations. The atoms condense by their elements' measured enthalpies of sublimation (CRC Handbook, 2000), and a compound forms from its elements in rev-vdW-DF2. It has no spin–orbit coupling, whose lowering of a heavy atom would put deposition further downhill. No rate or simulation uses it. Against the tabulated enthalpies of 12 reductions of gaseous halides and oxides by H₂, the mean absolute error was 0.46 eV (20% of the mean size) in ωB97M-V, 0.55 (23%) in ωB97M(2) and 0.35 (15%) in CCSD(T). So ωB97M-V missed our pass mark (0.5 eV and 15%). On the 26 reactions by which the slabs' methods were checked, the mean absolute error was 0.72 eV (21% of the mean size) in ωB97M-V, 0.85 (25%) in ωB97M(2) and 0.32 (9.4%) in CCSD(T). On the 3 that burn ligands, the mean absolute error was 1.68 eV (2.7% of the mean size) in ωB97M-V, 1.68 (2.7%) in ωB97M(2) and 0.32 (2.1%) in CCSD(T) (on the 1 that gave a value). No scored case had Rh or Ir.", "enthalpy_at_25_°C_eV": {"CCSD(T)": 3.96, "ωB97M-V": 3.61, "ωB97M(2)": 4.23}}}, "doses": [{"dose": "Rh(acac)(CO)2", "sum": "Rh(acac)(CO)2(g) → Rh(s) + CH2C(OH)CHCO(g) + 1/2 C2H2(g) + 2 CO(g) + H2(g)", "steps": [{"step": "Rh(acac)(CO)2(g) → Rh(acac)(CO)2*", "rev-vdW-DF2": [-4.09, 0.0, 3.7, 3.7, 3.6], "r²SCAN+rVV10": [-4.88, 0.0, 3.7, 3.7, 3.6], "optB88-vdW": [-4.0, 0.0, 3.7, 3.7, 3.6], "RPBE": [-1.32, 0.0, 3.7, 3.7, 3.6]}, {"step": "Rh(acac)(CO)2* → Rh(CH3C(O)CHC(CH2)O)(CO)2* + H*", "rev-vdW-DF2": [-0.14, 0.5, 9.2, 9.9, 10.5], "r²SCAN+rVV10": [-0.26, 0.51, 9.1, 9.9, 10.4], "optB88-vdW": [-0.08, 0.53, 8.9, 9.7, 10.3], "RPBE": [0.04, 0.44, 9.8, 10.5, 10.9], "bonds_at_the_saddle": "C–H 1.44 Å", "log10_prefactor": 14.3}, {"step": "Rh(CH3C(O)CHC(CH2)O)(CO)2* → Rh(CO)2* + CH3C(O)CHC(CH2)O*", "rev-vdW-DF2": [-0.14, 0.44, 8.7, 9.5, 10.0], "r²SCAN+rVV10": [-0.13, 0.46, 8.5, 9.3, 9.9], "optB88-vdW": [-0.14, 0.41, 8.9, 9.7, 10.2], "RPBE": [-0.19, 0.38, 9.3, 10.0, 10.5], "bonds_at_the_saddle": "Rh–O 2.69 Å", "log10_prefactor": 13.3}, {"step": "CH3C(O)CHC(CH2)O* → CH2C(O)CHC(CH2)O* + H*", "rev-vdW-DF2": [-0.44, 0.26, 11.3, 11.6, 11.8], "r²SCAN+rVV10": [-0.57, 0.2, 12.0, 12.2, 12.3], "optB88-vdW": [-0.39, 0.34, 10.5, 10.9, 11.2], "RPBE": [-0.29, 0.38, 10.1, 10.6, 10.9], "bonds_at_the_saddle": "C–H 1.41 Å", "log10_prefactor": 13.9}, {"step": "CH2C(O)CHC(CH2)O* → CH2C(O)CHC(CH)O* + H*", "rev-vdW-DF2": [0.24, 0.77, 6.3, 7.6, 8.4], "r²SCAN+rVV10": [0.24, 0.81, 6.0, 7.2, 8.1], "optB88-vdW": [0.32, 0.86, 5.4, 6.8, 7.8], "RPBE": [0.25, 0.78, 6.3, 7.5, 8.4], "bonds_at_the_saddle": "C–H 1.61 Å", "log10_prefactor": 14.3}, {"step": "CH2C(O)CHC(CH)O* → CH2C(O)CHC(C)O* + H*", "rev-vdW-DF2": [-0.04, 0.64, 8.2, 9.2, 9.9], "r²SCAN+rVV10": [-0.04, 0.69, 7.6, 8.7, 9.5], "optB88-vdW": [0.03, 0.71, 7.4, 8.6, 9.4], "RPBE": [-0.2, 0.48, 9.8, 10.6, 11.1], "bonds_at_the_saddle": "C–H 1.42 Å", "log10_prefactor": 14.8}, {"step": "CH2C(O)CHC(C)O* → CH2C(O)CHCO* + C*", "rev-vdW-DF2": [-1.03, 0.89, 4.2, 5.8, 6.9], "r²SCAN+rVV10": [-1.3, 0.89, 4.2, 5.8, 6.9], "optB88-vdW": [-0.93, 0.95, 3.6, 5.3, 6.5], "RPBE": [-0.67, 1.0, 3.0, 4.8, 6.1], "bonds_at_the_saddle": "C–C 1.82 Å", "log10_prefactor": 13.6}, {"step": "CH2C(O)CHCO* + H* → CH2C(OH)CHCO*", "rev-vdW-DF2": [0.58, 1.04, 2.5, 4.4, 5.7], "r²SCAN+rVV10": [0.74, 1.23, 0.5, 2.7, 4.3], "optB88-vdW": [0.58, 1.06, 2.3, 4.2, 5.6], "RPBE": [0.43, 0.95, 3.5, 5.2, 6.4], "bonds_at_the_saddle": "O–H 1.43 Å", "log10_prefactor": 13.5}, {"step": "CH2C(OH)CHCO* → CH2C(OH)CHCO(g)", "rev-vdW-DF2": [3.48, 3.48, -16.8, -10.4, -6.0], "r²SCAN+rVV10": [4.05, 4.05, -22.9, -15.4, -10.2], "optB88-vdW": [3.36, 3.36, -15.6, -9.4, -5.1], "RPBE": [1.68, 1.68, 2.3, 5.4, 7.5], "log10_prefactor": 20.2}, {"step": "Rh(CO)2* → Rh(CO)* + CO*", "rev-vdW-DF2": [0.14, 0.18, 10.3, 10.6, 10.8], "r²SCAN+rVV10": [0.11, 0.11, 11.1, 11.3, 11.4], "optB88-vdW": [0.18, 0.22, 9.9, 10.2, 10.5], "RPBE": [0.23, 0.35, 8.6, 9.2, 9.6], "bonds_at_the_saddle": "Rh–O 3.03 Å", "log10_prefactor": 12.2}, {"step": "Rh(CO)* → Rh* + CO*", "rev-vdW-DF2": [-0.11, 0.23, 10.5, 11.0, 11.3], "r²SCAN+rVV10": [-0.09, 0.24, 10.4, 10.9, 11.2], "optB88-vdW": [-0.16, 0.17, 11.1, 11.5, 11.7], "RPBE": [-0.18, 0.12, 11.7, 11.9, 12.1], "bonds_at_the_saddle": "Rh–C 2.56 Å", "log10_prefactor": 13.0}, {"step": "CO* → CO(g)", "times": "2", "rev-vdW-DF2": [2.12, 2.12, -6.1, -2.3, 0.3], "r²SCAN+rVV10": [2.33, 2.33, -8.4, -4.2, -1.3], "optB88-vdW": [2.06, 2.06, -5.5, -1.8, 0.7], "RPBE": [1.66, 1.66, -1.3, 1.7, 3.7], "log10_prefactor": 16.3}, {"step": "2 C* → C2*", "times": "1/2", "rev-vdW-DF2": [1.88, 2.67, -15.5, -10.6, -7.1], "r²SCAN+rVV10": [2.01, 2.8, -16.9, -11.7, -8.0], "optB88-vdW": [1.68, 2.59, -14.7, -9.9, -6.5], "RPBE": [1.75, 2.6, -14.7, -9.9, -6.5], "bonds_at_the_saddle": "C–C 1.80 Å", "log10_prefactor": 12.9}, {"step": "C2* + H* → CHC*", "times": "1/2", "rev-vdW-DF2": [-0.84, 0.66, 5.7, 6.9, 7.8], "r²SCAN+rVV10": [-0.73, 0.76, 4.6, 6.1, 7.1], "optB88-vdW": [-0.82, 0.67, 5.6, 6.8, 7.7], "RPBE": [-0.9, 0.65, 5.8, 7.0, 7.8], "bonds_at_the_saddle": "C–H 1.63 Å", "log10_prefactor": 12.7}, {"step": "CHC* + H* → C2H2*", "times": "1/2", "rev-vdW-DF2": [-0.09, 0.69, 5.5, 6.8, 7.7], "r²SCAN+rVV10": [0.01, 0.76, 4.8, 6.2, 7.2], "optB88-vdW": [-0.17, 0.69, 5.4, 6.7, 7.7], "RPBE": [-0.16, 0.68, 5.6, 6.9, 7.8], "bonds_at_the_saddle": "C–H 1.54 Å", "log10_prefactor": 12.8}, {"step": "C2H2* → C2H2(g)", "times": "1/2", "rev-vdW-DF2": [3.34, 3.34, -18.3, -12.1, -7.8], "r²SCAN+rVV10": [3.66, 3.66, -21.6, -14.9, -10.2], "optB88-vdW": [3.2, 3.2, -16.8, -10.9, -6.8], "RPBE": [2.56, 2.56, -9.9, -5.3, -2.0], "log10_prefactor": 17.2}, {"step": "2 H* → H2*, with no saddle by assumption", "note": "Many starts of H2* fell apart as they relaxed on the learned potential PET-MAD, so the simulation lets it split and rejoin with no saddle, beside any path that has one. DFT didn't test that.", "reaction_energy_eV": {"rev-vdW-DF2": 0.99, "r²SCAN+rVV10": 1.2, "optB88-vdW": 0.89, "RPBE": 0.8}}, {"step": "H2* → H2(g)", "rev-vdW-DF2": [0.05, 0.05, 11.3, 11.2, 11.2], "r²SCAN+rVV10": [0.08, 0.08, 11.0, 11.0, 11.0], "optB88-vdW": [0.07, 0.07, 11.1, 11.1, 11.1], "RPBE": [-0.05, 0.0, 12.4, 12.1, 11.9], "log10_prefactor": 11.7}, {"step": "Rh* → Rh(s)", "reaction_energy_eV": {"rev-vdW-DF2": -0.83, "r²SCAN+rVV10": -0.84, "optB88-vdW": -0.76, "RPBE": -0.67}}]}]}, "competing_reactions": {"fastest_steps_of_each_reactant_and_ligand": {"Rh(acac)(CO)2*": [{"step": "Rh(acac)(CO)2* → Rh(acac)(CO)* + CO*", "rev-vdW-DF2": [-0.08, 0.23, 10.5, 10.9, 11.2], "r²SCAN+rVV10": [-0.06, 0.2, 10.8, 11.1, 11.4], "optB88-vdW": [-0.08, 0.22, 10.6, 11.0, 11.3], "RPBE": [-0.21, 0.2, 10.8, 11.2, 11.4], "bonds_at_the_saddle": "Rh–C 2.75 Å", "log10_prefactor": 12.9}, {"step": "Rh(acac)(CO)2* → Rh(CH3C(O)CHC(CH2)O)(CO)2* + H*", "values": "as above"}, {"step": "Rh(acac)(CO)2* → Rh(CO)2* + acac*", "rev-vdW-DF2": [0.15, 1.06, 2.7, 4.7, 6.0], "r²SCAN+rVV10": [0.22, 1.09, 2.3, 4.4, 5.8], "optB88-vdW": [0.14, 0.96, 3.7, 5.5, 6.8], "RPBE": [-0.12, 0.77, 5.7, 7.2, 8.2], "bonds_at_the_saddle": "Rh–O 2.65 Å", "log10_prefactor": 14.0}, {"step": "Rh(acac)(CO)2* → Rh(acac)(CO)2(g)", "rev-vdW-DF2": [4.09, 4.09, -23.7, -16.1, -10.8], "r²SCAN+rVV10": [4.88, 4.88, -32.2, -23.1, -16.7], "optB88-vdW": [4.0, 4.0, -22.8, -15.3, -10.1], "RPBE": [1.32, 1.32, 5.7, 8.2, 9.9], "log10_prefactor": 19.8}], "acac*": [{"step": "acac* → CH3C(O)CHC(CH2)O* + H*", "rev-vdW-DF2": [-0.43, 0.29, 10.1, 10.4, 10.6], "r²SCAN+rVV10": [-0.61, 0.18, 11.2, 11.3, 11.4], "optB88-vdW": [-0.36, 0.39, 9.0, 9.5, 9.8], "RPBE": [-0.03, 0.65, 6.2, 7.2, 7.9], "bonds_at_the_saddle": "C–H 1.43 Å", "log10_prefactor": 12.9}], "CO*": [{"step": "CO* → CO(g)", "values": "as above"}, {"step": "CO* → C* + O*", "rev-vdW-DF2": [0.24, 2.0, -8.6, -5.0, -2.5], "r²SCAN+rVV10": [0.05, 2.01, -8.7, -5.1, -2.5], "optB88-vdW": [0.37, 2.13, -10.0, -6.1, -3.4], "RPBE": [0.64, 2.31, -11.9, -7.7, -4.8], "bonds_at_the_saddle": "C–O 1.87 Å", "log10_prefactor": 12.6}]}, "the_precursor_alone": {"about": "One dose and purge of the precursor on the clean face at 400 °C, in rev-vdW-DF2's simulation.", "gases_given_off_less_taken_up_per_nm2": {"CO(g)": 16, "H2(g)": 14, "Rh(acac)(CO)2(g)": -3.9}, "left_on_each_nm2": {"C*": 12}, "one_of_its_routes": "Rh(acac)(CO)2(g) → Rh(s) + 4 CO(g) + 7/2 H2(g) + 3 C*", "steps": [{"step": "Rh(acac)(CO)2(g) → Rh(acac)(CO)2*", "values": "as above"}, {"step": "Rh(acac)(CO)2* → Rh(CH3C(O)CHC(CH2)O)(CO)2* + H*", "values": "as above"}, {"step": "Rh(CH3C(O)CHC(CH2)O)(CO)2* → Rh(CO)2* + CH3C(O)CHC(CH2)O*", "values": "as above"}, {"step": "CH3C(O)CHC(CH2)O* → CH2C(O)CHC(CH2)O* + H*", "values": "as above"}, {"step": "CH2C(O)CHC(CH2)O* → CH2C(O)CHC(CH)O* + H*", "values": "as above"}, {"step": "CH2C(O)CHC(CH)O* → CH2C(O)CHC(C)O* + H*", "values": "as above"}, {"step": "CH2C(O)CHC(C)O* → CH2C(O)CHCO* + C*", "values": "as above"}, {"step": "CH2C(O)CHCO* → CHC(O)CHCO* + H*", "rev-vdW-DF2": [0.38, 0.96, 4.5, 6.1, 7.2], "r²SCAN+rVV10": [0.39, 1.02, 3.9, 5.6, 6.7], "optB88-vdW": [0.45, 1.05, 3.6, 5.3, 6.5], "RPBE": [0.35, 0.94, 4.8, 6.3, 7.3], "bonds_at_the_saddle": "C–H 1.59 Å", "log10_prefactor": 14.5}, {"step": "CHC(O)CHCO* → CC(O)CHCO* + H*", "rev-vdW-DF2": [0.04, 0.68, 7.7, 8.8, 9.6], "r²SCAN+rVV10": [0.02, 0.72, 7.3, 8.5, 9.3], "optB88-vdW": [0.1, 0.74, 7.0, 8.3, 9.1], "RPBE": [-0.12, 0.53, 9.3, 10.1, 10.7], "bonds_at_the_saddle": "C–H 1.46 Å", "log10_prefactor": 14.8}, {"step": "CC(O)CHCO* → OCCHCO* + C*", "rev-vdW-DF2": [-0.56, 0.8, 5.5, 7.0, 8.0], "r²SCAN+rVV10": [-0.67, 0.82, 5.3, 6.8, 7.9], "optB88-vdW": [-0.52, 0.84, 5.2, 6.7, 7.8], "RPBE": [-0.46, 0.9, 4.5, 6.1, 7.3], "bonds_at_the_saddle": "C–C 2.14 Å", "log10_prefactor": 14.0}, {"step": "Rh(CO)2* → Rh(CO)* + CO*", "values": "as above"}, {"step": "OCCHCO* → CHCO* + CO*", "rev-vdW-DF2": [-0.97, 0.23, 11.4, 11.8, 12.1], "r²SCAN+rVV10": [-0.96, 0.31, 10.6, 11.2, 11.5], "optB88-vdW": [-0.96, 0.26, 11.1, 11.6, 11.9], "RPBE": [-1.18, 0.07, 13.0, 13.1, 13.1], "bonds_at_the_saddle": "C–C 1.78 Å", "log10_prefactor": 13.9}, {"step": "CHCO* → CO* + CH*", "rev-vdW-DF2": [-1.21, 0.3, 10.0, 10.5, 10.9], "r²SCAN+rVV10": [-1.34, 0.27, 10.3, 10.7, 11.1], "optB88-vdW": [-1.17, 0.36, 9.4, 10.0, 10.4], "RPBE": [-1.23, 0.3, 10.0, 10.5, 10.8], "bonds_at_the_saddle": "C–C 1.59 Å", "log10_prefactor": 13.1}, {"step": "Rh(CO)* → Rh* + CO*", "values": "as above"}, {"step": "CO* → CO(g)", "times": "4", "values": "as above"}, {"step": "CH* → C* + H*", "rev-vdW-DF2": [-0.2, 0.64, 7.6, 8.6, 9.3], "r²SCAN+rVV10": [-0.31, 0.61, 8.0, 9.0, 9.6], "optB88-vdW": [-0.14, 0.74, 6.7, 7.8, 8.7], "RPBE": [-0.11, 0.73, 6.7, 7.9, 8.7], "bonds_at_the_saddle": "C–H 1.39 Å", "log10_prefactor": 14.3}, {"step": "2 H* → H2*, with no saddle by assumption", "times": "7/2", "values": "as above"}, {"step": "H2* → H2(g)", "times": "7/2", "values": "as above"}, {"step": "Rh* → Rh(s)", "values": "as above"}]}, "by_thermodynamics": {"about": "Each reactant's most favourable overall reaction by itself or with the film, whatever its rate, among the calculated solids and this network's gases, by rev-vdW-DF2's free energy at 300 °C.", "Rh(acac)(CO)2": {"reaction": "Rh(acac)(CO)2(g) → Rh(s) + 13/4 C(s) + 2 CO2(g) + 7/4 CH4(g)", "electronic energy, and free energy at 200, 300 and 400 °C with each gas at 1 bar, in eV": {"rev-vdW-DF2": [-2.56, -4.16, -4.47, -4.76], "r²SCAN+rVV10": [-2.56, -4.16, -4.46, -4.75], "optB88-vdW": [-2.48, -4.07, -4.38, -4.67], "RPBE": [-2.2, -3.8, -4.1, -4.4]}, "agreement": "The functionals agree on the sign at 300 °C, where they differ by up to 0.37 eV, or 9% of its mean size."}, "SiH4": {"reaction": "2 Rh(s) + SiH4(g) → Rh2Si(s) + 2 H2(g)", "electronic energy, and free energy at 200, 300 and 400 °C with each gas at 1 bar, in eV": {"rev-vdW-DF2": [-2.31, -2.84, -2.94, -3.04], "r²SCAN+rVV10": [-2.44, -2.97, -3.07, -3.17], "optB88-vdW": [-2.1, -2.63, -2.73, -2.83], "RPBE": [-2.12, -2.65, -2.75, -2.85]}, "agreement": "The functionals agree on the sign at 300 °C, where they differ by up to 0.34 eV, or 12% of its mean size."}}, "decomposition_in_the_gas": {"method": "Single points in Gaussian bases in our DFT code, on PBE0-D3(BJ) structures, for the single steps that a search with the learned potential OrbMol-v2 found likeliest. Saddles have transition-state theory's rates, and bonds that break without one a ceiling, from rejoining at every collision. The rates are for 10 Pa of the vapour in 100 Pa of N2, and are forward ones alone, so less is lost where the products rejoin. Surfaces, chains and routes of several steps aren't counted, and can be far faster. Against 5 measured rates of silanes' and aluminium alkyls' eliminations at high pressure, the rates were off by a mean factor of 18.1 in ωB97M-V, 19.8 in PBE0-D3(BJ) and 86.0 in r²SCAN-D4. As free-energy barriers, in ωB97M-V, 8 differences between them of over 0.2 eV (0.68 on average) were 29% off, and 100% had the right sign. So ωB97M-V missed our pass mark (tenfold, with differences under 50% off and 85% right in sign). No transition metal's rate was checked, nor the slowing at low pressure. These rates aren't in the simulation.", "Rh(acac)(CO)2": {"no_result": "It isn't given here."}, "SiH4": {"fastest_at_400_°C": "SiH4 → SiH2 + H2", "doubts": ["This molecule is one of the check's. At 837 °C and high pressure, ωB97M-V's rate for single molecules is 7.4 times too slow."], "log10 of the calculated channels' forward rate per second at 200, 300 and 400 °C": {"ωB97M-V": [-13.9, -9.4, -6.3], "PBE0-D3(BJ)": [-14.8, -10.2, -6.9], "r²SCAN-D4": [-15.2, -10.5, -7.2], "ωB97M(2)": [-14.9, -10.2, -7.0], "CCSD(T)": [-14.4, -9.8, -6.7]}}}}, "simulated_growth": {"about": "Simulated every 25 °C. Growth is the metal's atoms a nm² in the last cycle, and counts from 0.15. It's unlimited, as in chemical vapour deposition, if it's over 30 or if a dose of the precursor by itself still deposits over a quarter as much after 200 to 1,900 s of it, on the shared steps, which lack any traps or routes that this cycle's add. That deposit may then still be changing, by tenfold or more. What one reactant deposits otherwise is named at about that share, and etching is a net loss of the metal. Such rates assume an endless supply of gas. Self-limited growth needn't be saturated, since the cycle may clear the residues that stop a reactant by itself. A window is where growth is self-limited, the metal's share of the deposit is within 9 at.% of the film's, the precursor doesn't go on depositing with its residues, and no foreign solid is named. One is named only if it's favoured at the end of every dose (in unlimited growth, of the precursor's), among the elements and the incomplete set of compounds, nearly all binary, that were calculated. The face also has to hold over one atom a nm² of each of its foreign elements, even if only in whole ligands, so a solid may be favoured within a window too. Of several, the one that gains most for each of its atoms is named, though another may be more stable. All four functionals put every checked deposition from a halide, a carbonyl or RuO4 too far uphill, by about half of its enthalpy's mean size, so a lack of growth, or etching, may be false even where they agree.", "doubt": "The precursor's carbon has no sink in the model's main runs, so any that stays shuts the face, and limits the growth by assumption. A lack of deposition by the precursor alone, or a window's upper end, is therefore no sign that it's stable. In the other limit, if its carbon can also become graphite with no barrier, which may be too easy, the precursor alone first goes on depositing at 125 °C in rev-vdW-DF2. Only bare C atoms and chains become graphite, so any other fragments can jam the face, and delay that by over 100 K. Near or below the simulated amounts of C*, DFT's layers rebuild the face or react, so their saturation is unsure, and a real face may go on reacting.", "rev-vdW-DF2": {"outcomes": {"50 to 650 °C": "no growth of Rh, with solid Si favoured"}, "°C": [100, 150, 200, 250, 300, 350, 400], "Rh in a cycle": [0, 0, 0, 0, 0, 0, 0], "Rh from the precursor alone, with no sink for its carbon": [0.0092, 0.02, 0, 0, 0, 0, 0], "Rh from the precursor alone, if its residues can form solids, and its carbon graphite, with no barrier": [0.0055, 1.6, 5.9, 91, 1600, 15000, 83000], "C left in broken ligands by its first dose": [10, 13, 11, 12, 12, 12, 12], "at_400_°C_where_the_cycles_give_no_growth": {"left_on_each_nm2": {"Si*": 18, "C*": 12}, "most_limiting_step": "The face is still slowly filling with C, of which the doses remove less than they bring."}}, "r²SCAN+rVV10": {"outcomes": {"50 °C": "no growth of Rh, with solid RhSi favoured", "75 to 100 °C": "no growth of Rh, with solid Rh3Si4 favoured", "125 to 650 °C": "no growth of Rh, with solid Si favoured"}, "°C": [100, 150, 200, 250, 300, 350, 400], "Rh in a cycle": [0.0059, 0, 0, 0, 0, 0, 0], "Rh from the precursor alone, with no sink for its carbon": [0, 0, 0, 0, 0, 0, 0], "Rh from the precursor alone, if its residues can form solids, and its carbon graphite, with no barrier": [0, 0.013, 3.5, 12, 160, 1700, 15000], "C left in broken ligands by its first dose": [10, 11, 16, 11, 12, 12, 12], "at_400_°C_where_the_cycles_give_no_growth": {"left_on_each_nm2": {"Si*": 18, "C*": 12}, "most_limiting_step": "The face is still slowly filling with C, of which the doses remove less than they bring."}}, "optB88-vdW": {"outcomes": {"50 to 650 °C": "no growth of Rh, with solid Si favoured"}, "°C": [100, 150, 200, 250, 300, 350, 400], "Rh in a cycle": [0, 0, 0, 0, 0, 0, 0], "Rh from the precursor alone, with no sink for its carbon": [0.009, 0, 0, 0, 0, 0, 0], "Rh from the precursor alone, if its residues can form solids, and its carbon graphite, with no barrier": [0.0093, 0.096, 4.3, 40, 760, 10000, 82000], "C left in broken ligands by its first dose": [11, 16, 14, 12, 12, 12, 12], "at_400_°C_where_the_cycles_give_no_growth": {"left_on_each_nm2": {"Si*": 18, "C*": 12}, "most_limiting_step": "The face is still slowly filling with C, of which the doses remove less than they bring."}}, "RPBE": {"outcomes": {"50 to 650 °C": "no growth of Rh, with solid Si favoured"}, "°C": [100, 150, 200, 250, 300, 350, 400], "Rh in a cycle": [0, 0, 0, 0, 0, 0, 0], "Rh from the precursor alone, with no sink for its carbon": [0, 0, 0, 0, 0, 0, 0], "Rh from the precursor alone, if its residues can form solids, and its carbon graphite, with no barrier": [0.13, 1.7, 1.7, 2.6, 1.1, 0.52, 0.28], "C left in broken ligands by its first dose": [5.7, 4.3, 5.2, 5.8, 5.3, 4.8, 4.5], "at_400_°C_where_the_cycles_give_no_growth": {"left_on_each_nm2": {"Si*": 18, "C*": 6.9}, "most_limiting_step": "The face is still slowly filling with C, of which the doses remove less than they bring."}}, "rev-vdW-DF2, if every adsorbate crowds every other": {"50 to 300 °C": "no growth of Rh, with solid C favoured", "325 to 650 °C": "no growth of Rh, with solid RhSi favoured"}}, "one_simulated_cycle": {"about": "Cycle 100 of rev-vdW-DF2's simulation at 400 °C, on each nm². Only the largest amounts are given.", "doses": [{"dose": "Rh(acac)(CO)2", "gases_given_off_less_taken_up": {}, "left_after_its_purge": {"Si*": 18, "C*": 12}}, {"dose": "SiH4", "gases_given_off_less_taken_up": {}, "left_after_its_purge": {"Si*": 18, "C*": 12}}]}, "simulated_window_up_to_400_°C": {"rev-vdW-DF2": "none", "r²SCAN+rVV10": "none", "optB88-vdW": "none", "RPBE": "none", "agreement": "No functional has one.", "rev-vdW-DF2, if every adsorbate crowds every other": "none"}}